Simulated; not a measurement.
{"formula": "ZnSn4", "space_group": "I4/mmm", "property": "optical response and colour of a metal", "method": {"name": "r²SCAN", "program": "dft", "known_error": "In our tests on 21 metals, its reflectance near 633 nm missed the measured one by 4 percentage points in the median, but by 19 to 28 in copper, TiN and AuAl₂, and in an earlier test by 38 in VN."}, "notes": ["The spectrum is that of independent particles, without local fields or spin–orbit coupling. The free electrons' damping isn't calculated, but taken as 0.1 eV. The transitions between bands are smeared by 0.1 eV, and their lifetimes, which would smooth peaks and dips, are left out.", "A reflectance is a flat surface's at normal incidence, and the colour is that of its mirror reflection in daylight. They and ε are means over polarisations. The film is free-standing and has that mean ε, and the sunlight is AM1.5G. The sphere is far smaller than the wavelength, and a value for a range is a mean over photon energy.", "The lowest plasmon is taken as the first energy at which ε₁ rises through zero with an ε₂ under 2, or under 5 if that zero is sharp. The strongest peak of energy loss can lie far higher. Over 8 eV ε₁ often grazes zero, so the plasmon can be many eV wide, and another zero could have counted. Its energy hasn't been tested against measurement.", "The remaining notes are on the crystal's structure and ground state.", "r²SCAN puts grey tin, the reference for Sn, about 0.1 eV per atom too far below white tin, the metal (against the real difference in Mehl et al., arXiv:2010.07168). So a metal's formation energy can be about 0.1 eV too high for each Sn atom, as our fit to measured intermetallics also finds, with a wide scatter. That changes its energy above the hull only where elemental Sn is a competing phase."], "structure": {"cell": {"a": 4.467, "c": 13.292}, "sites": [["Zn", "2a", 0, 0, 0], ["Sn", "8g", 0, 0.5, 0.1355]], "relaxed_in": "r²SCAN", "starting_structure": "a calculated one from the Open Quantum Materials Database"}, "values": {"unscreened_plasma_energy_of_free_electrons_eV": 8.94, "least_unscreened_plasma_energy_over_polarisations_eV": 8.7, "polarisation_of_plasmon_and_onset": "none, as they are those of the mean ε", "lowest_plasmon_eV": 13.35, "interband_onset_eV": null, "reflectance_percent": {"450 nm": 82, "550 nm": 88, "633 nm": 90, "650 nm": 90}, "permittivity_at_633_nm": {"ε1": -32, "ε2": 11}, "interband_ε2": {"0.5 eV": 108, "0.75 eV": 80, "1 eV": 53, "1.25 eV": 31, "1.5 eV": 19, "2 eV": 9.3, "3 eV": 5.7, "5 eV": 4.2}, "plasmonic_quality_−ε1/ε2_at_633_nm": 2.9, "colour_CIELAB": {"L*": 95, "a*": 0, "b*": 4, "C*": 4}, "sunlight_absorbed_by_an_opaque_piece_percent": 12, "daylight_through_a_10_nm_film_percent": 23, "width_of_hyperbolic_range_eV": 0.0, "absorption_of_a_small_sphere_in_water_um2_per_um3": {"400 to 700 nm": 8.6, "700 to 1350 nm": 0.94}, "mean_interband_ε2_from_800_to_2500_nm": 54}, "ground_state": {"method": "r²SCAN", "program": "dft", "energy_above_hull_meV_per_atom": 169, "magnetic_order": "none"}, "notes_on_the_results": {"notes": ["The free electrons' plasma energy is 8.94 eV (8.7 across c and 9.4 along c). With the transitions between bands, the lowest plasmon lies at 13.35 eV, where the mean ε₁ rises through zero and ε₂, with the free electrons' part, is 0.27.", "The mean ε₂ of the transitions between bands is already over 1 at 0.3 eV, the lowest energy that is looked at, so no onset is given. A clear window, in which it stays under 1 just above the plasmon, is looked for only where the plasmon lies under 5 eV.", "The absorption of a small sphere of it in water has no strong, clear peak between 0.5 and 5 eV, but rises to 89 μm² per μm³ by 5 eV. The sphere's plasmon needs ε₁ near −3.5 and a small ε₂.", "The remaining notes are on the crystal's structure and ground state.", "The crystal's relaxation began in space group Ccce with 10 atoms in the primitive cell, and ended within 0.03 Å of the higher symmetry of space group I4/mmm."]}, "run_times": {"this_property": ["r²SCAN single point with independent-particle optics (5 atoms, 512 k-points, 73 bands, k·p interpolation between the k-points): 48 s on 4 vCPUs (AMD EPYC)."]}}